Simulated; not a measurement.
{"material": "amorphous B₅₈Si₂₇Al₁₅ oxide", "family": "silicate glasses and oxynitrides", "design": {"base": "B", "second": "Si", "second_percent": 27, "third": "Al", "third_percent": 15, "fourth": null, "fourth_percent": 0, "nitrogen": 0}, "nominal_atomic_percent": {"Al": 5.69, "B": 22.01, "O": 62.05, "Si": 10.25}, "method": "One cell of this glass, which learned potentials quenched from the melt and DFT then relaxed. One cell's values scatter about the glass's. Springs kept the hot anions from pairing. So fast a quench leaves more disorder than a real glass has, and the composition may really crystallise or unmix. VASP then calculated the cells in r²SCAN+rVV10 at one k-point, without spin. A cell counts as relaxed if no force is over 0.15 eV/Å. A learned potential proposes how the ions follow a strain or a field, and directions in which it slides are pinned. That can leave one cell's modulus a fifth too high. The moduli are Voigt's averages, an upper bound. Neighbours are counted within 1.32 times the cation's usual distance to its three nearest anions, and their means are over the cations. The mean bond length averages each kind of bond's median. The formation energy is from the elements' crystals and molecules, whose runs had their own cutoff and k-meshes, with no correction. The electrons' responses are plain r²SCAN's. The spectrum is of independent electrons on a finer mesh, with the empty bands raised by HSE06's shift. Tauc's line is fitted where α is 30,000 to 200,000 per cm, and no gap is given where it ends well below the cells' lowest transitions. The index is at 633 nm, from ε∞ in a finite field, with that spectrum's dispersion.", "check_against_measurements": {"summary": "Against measurements on dense films and bulk glasses of oxides and oxynitrides, this method's mean error, and its root-mean-square error in a change, were: density 1% low and 5% (45 cases); Young's modulus 18% low and 21% (29 cases); index 1% high and 3% (34 cases); dielectric constant κ 3% low and 37% (76 cases); Tauc gap 13% low and 23% (31 cases, and 1 with no value). Over amorphous materials of all sorts, they were 1% high and 2% for 50 bond lengths, and 1% high and 13% for 53 coordination numbers. No formation energy or thermal conductivity was compared.", "properties": {"density": {"bar": "met", "least_change_taken_as_resolved": "12%"}, "Young's modulus": {"bar": "missed, with an error in a change of 21% (23% among films), against a bar of 11% and 64% for predicting no change", "least_change_taken_as_resolved": "26%"}, "refractive index": {"bar": "missed, with an error in a change of 4.1% among films, against a bar of 3.5% and 19% for predicting no change", "least_change_taken_as_resolved": "7%"}, "dielectric constant κ": {"bar": "missed, with an error in a change of 37% (45% among films), against a bar of 15% and 90% for predicting no change", "least_change_taken_as_resolved": "57%"}, "Tauc gap": {"bar": "missed, with an error in a change of 23%, against a bar of 9% and 39% for predicting no change", "least_change_taken_as_resolved": "26%"}, "mean bond length": {"bar": "missed, with an error in a change of 2.7% among films, against a bar of 2% and 22% for predicting no change", "least_change_taken_as_resolved": "4%"}, "mean coordination number": {"bar": "missed, with an error in a change of 13% (15% among films), against a bar of 10% and 69% for predicting no change", "least_change_taken_as_resolved": "17%"}}}, "atoms_in_the_cell": {"Al": 6, "B": 22, "O": 62, "Si": 10}, "density_g_per_cm3": 2.091, "youngs_modulus_gpa": 38.216, "mean_coordination": 3.395, "mean_bond_length_angstrom": 1.511, "formation_energy_ev_per_atom": -2.721, "static_dielectric_constant": 4.058, "refractive_index": 1.488, "tauc_gap_ev": 7.614, "bulk_modulus_gpa": 23.584, "shear_modulus_gpa": 15.536, "electronic_dielectric_constant": 2.19, "hse06_gap_between_levels_at_gamma_ev": 6.601, "failures": [], "structure_from_the_learned_potential": {"cubic_cell_side_angstrom": 10.995, "positions_angstrom": {"Al": [[0.236, 4.952, 2.598], [2.658, 6.527, 6.03], [7.182, 10.179, 3.75], [7.704, 2.188, 3.998], [3.153, 2.325, 9.734], [8.071, 9.683, 6.777]], "B": [[0.582, 1.367, 6.592], [7.385, 1.164, 8.241], [2.577, 7.818, 3.797], [10.471, 8.16, 7.548], [6.267, 5.633, 8.993], [10.96, 5.929, 6.768], [9.054, 3.692, 2.337], [1.872, 1.793, 2.257], [7.495, 6.354, 2.051], [4.793, 4.737, 7.223], [2.845, 0.704, 7.569], [4.462, 9.444, 3.999], [1.681, 5.017, 9.784], [8.067, 5.673, 10.653], [3.41, 0.835, 4.033], [9.369, 7.209, 3.282], [9.187, 1.995, 9.65], [0.325, 9.37, 0.577], [6.79, 0.35, 1.881], [6.133, 7.876, 7.717], [5.545, 2.09, 0.587], [6.378, 2.696, 6.649]], "O": [[3.304, 1.882, 8.062], [3.981, 5.624, 6.715], [0.896, 8.178, 0.216], [10.056, 1.724, 10.664], [1.987, 6.318, 9.683], [7.39, 0.097, 7.475], [6.195, 0.887, 0.795], [2.631, 2.793, 1.678], [10.114, 3.816, 1.69], [9.598, 9.115, 7.324], [10.855, 7.241, 6.544], [9.361, 3.089, 8.825], [2.274, 1.395, 3.501], [8.012, 7.139, 3.039], [0.025, 10.528, 4.225], [1.454, 5.176, 1.41], [7.995, 3.636, 3.02], [9.308, 1.56, 4.014], [3.638, 10.538, 3.798], [3.606, 10.553, 7.587], [0.081, 7.949, 8.76], [1.683, 1.576, 10.17], [5.388, 4.733, 8.433], [0.81, 1.242, 1.628], [0.51, 4.036, 4.045], [0.765, 2.716, 6.375], [5.15, 3.56, 6.395], [6.739, 0.968, 3.19], [7.057, 2.51, 5.541], [6.603, 2.283, 7.889], [2.311, 6.609, 4.341], [3.891, 8.22, 3.804], [8.229, 6.196, 0.899], [4.256, 1.613, 4.816], [2.702, 8.098, 6.732], [6.888, 8.453, 6.788], [2.584, 8.81, 9.244], [9.201, 5.505, 9.905], [4.052, 4.971, 1.481], [6.321, 5.724, 2.258], [9.837, 8.341, 3.882], [7.352, 10.125, 1.996], [10.201, 6.226, 2.978], [6.656, 6.754, 8.361], [1.181, 5.316, 6.341], [4.916, 8.324, 8.149], [8.118, 1.21, 9.413], [0.556, 4.417, 9.371], [4.577, 2.186, 10.673], [5.746, 9.53, 4.352], [2.861, 3.824, 5.143], [1.583, 8.611, 3.31], [1.579, 0.559, 7.011], [6.84, 5.285, 10.185], [10.723, 9.52, 1.78], [0.358, 10.424, 10.715], [2.675, 4.126, 10.333], [10.023, 5.174, 7.394], [5.104, 3.919, 3.718], [8.416, 10.364, 5.069], [10.336, 0.826, 6.353], [5.96, 3.161, 1.366]], "Si": [[4.309, 3.222, 4.915], [0.478, 1.02, 0.029], [1.276, 3.875, 5.406], [5.395, 4.43, 2.181], [0.096, 9.199, 3.315], [10.007, 4.549, 8.894], [9.806, 0.34, 4.899], [3.457, 8.956, 7.87], [1.381, 7.851, 9.701], [2.694, 4.273, 1.04]]}}, "structure_relaxed_by_dft": {"cubic_cell_side_angstrom": 10.993, "positions_angstrom": {"Al": [[0.233, 4.965, 2.599], [2.652, 6.52, 6.031], [7.203, 10.181, 3.75], [7.705, 2.192, 4.005], [3.153, 2.33, 9.74], [8.08, 9.694, 6.769]], "B": [[0.578, 1.383, 6.597], [7.371, 1.163, 8.243], [2.588, 7.808, 3.804], [10.475, 8.177, 7.522], [6.25, 5.616, 8.991], [10.944, 5.93, 6.754], [9.059, 3.693, 2.348], [1.865, 1.807, 2.268], [7.491, 6.353, 2.06], [4.767, 4.724, 7.241], [2.847, 0.712, 7.569], [4.476, 9.439, 3.994], [1.681, 5.016, 9.776], [8.064, 5.655, 10.659], [3.413, 0.827, 4.037], [9.358, 7.215, 3.296], [9.183, 1.981, 9.649], [0.326, 9.366, 0.577], [6.819, 0.347, 1.87], [6.141, 7.863, 7.692], [5.551, 2.089, 0.586], [6.358, 2.687, 6.646]], "O": [[3.307, 1.894, 8.067], [3.951, 5.61, 6.739], [0.885, 8.171, 0.199], [10.043, 1.719, 10.674], [1.986, 6.316, 9.681], [7.385, 0.101, 7.466], [6.218, 0.89, 0.789], [2.617, 2.815, 1.696], [10.114, 3.823, 1.691], [9.62, 9.155, 7.309], [10.82, 7.24, 6.52], [9.377, 3.062, 8.808], [2.28, 1.4, 3.507], [8.001, 7.167, 3.032], [0.034, 10.539, 4.225], [1.441, 5.19, 1.401], [8.001, 3.644, 3.037], [9.314, 1.572, 4.003], [3.65, 10.532, 3.778], [3.603, 10.554, 7.574], [0.102, 7.948, 8.727], [1.679, 1.594, 10.179], [5.363, 4.706, 8.452], [0.803, 1.254, 1.638], [0.518, 4.028, 4.03], [0.762, 2.732, 6.378], [5.143, 3.559, 6.391], [6.761, 0.966, 3.184], [7.04, 2.494, 5.54], [6.584, 2.283, 7.893], [2.321, 6.589, 4.338], [3.906, 8.208, 3.822], [8.236, 6.163, 0.917], [4.251, 1.601, 4.835], [2.685, 8.095, 6.725], [6.921, 8.443, 6.78], [2.595, 8.809, 9.237], [9.192, 5.465, 9.907], [4.051, 4.978, 1.476], [6.321, 5.718, 2.275], [9.841, 8.347, 3.891], [7.388, 10.12, 1.996], [10.17, 6.203, 3.019], [6.633, 6.723, 8.328], [1.174, 5.323, 6.328], [4.919, 8.321, 8.104], [8.101, 1.207, 9.419], [0.56, 4.415, 9.358], [4.568, 2.176, 10.684], [5.763, 9.536, 4.34], [2.859, 3.816, 5.146], [1.589, 8.607, 3.331], [1.575, 0.573, 7.015], [6.824, 5.302, 10.193], [10.728, 9.508, 1.787], [0.369, 10.431, 10.722], [2.675, 4.126, 10.333], [10.022, 5.169, 7.392], [5.088, 3.902, 3.709], [8.426, 10.376, 5.066], [10.325, 0.85, 6.349], [5.966, 3.166, 1.362]], "Si": [[4.304, 3.212, 4.916], [0.473, 1.031, 0.039], [1.274, 3.882, 5.401], [5.39, 4.43, 2.181], [0.105, 9.201, 3.322], [10.008, 4.529, 8.886], [9.811, 0.352, 4.896], [3.457, 8.956, 7.853], [1.388, 7.851, 9.686], [2.686, 4.285, 1.04]]}}, "run_times": ["melt and quench on the learned potential PET-MAD-S 1.6 (with VASP's single points, to correct its pressure), 6 runs (100 to 103 atoms): 6,449 to 7,843 s each on 4 vCPUs (AMD EPYC).", "r²SCAN+rVV10 relaxation in VASP, 6 runs (100 to 103 atoms): 244 to 1,095 s each on 16 vCPUs (AMD EPYC, Intel Xeon).", "r²SCAN response to a field in VASP, 4 runs (100 to 103 atoms): 1,225 to 1,592 s each on 16 vCPUs (AMD EPYC).", "r²SCAN response to a field in VASP (again, by damped steps, as the Born charges had missed their sum rule), 3 runs (100 to 103 atoms): 793 to 2,776 s each on 16 vCPUs (AMD EPYC, Intel Xeon).", "r²SCAN+rVV10 force constants in VASP, 4 runs (100 to 103 atoms): 430 to 1,077 s each on 16 vCPUs (AMD EPYC, Intel Xeon).", "r²SCAN+rVV10 elastic constants in VASP, 6 runs (100 to 103 atoms): 803 to 1,538 s each on 16 vCPUs (AMD EPYC, Intel Xeon).", "HSE06 levels in VASP, 4 runs (100 to 103 atoms): 80 to 134 s each on 16 vCPUs (AMD EPYC, Intel Xeon).", "r²SCAN optical spectrum in VASP, 4 runs (100 to 103 atoms): 323 to 705 s each on 16 vCPUs (AMD EPYC, Intel Xeon)."]}